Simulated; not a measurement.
{"formula": "C8H24FeGe4N2S10", "space_group": "I-4", "property": "electronic permittivity and Born charges", "method": {"name": "HSE06 perturbation theory, with the ions held, on the structure from r²SCAN+rVV10, in its magnetic order", "program": "dft", "known_error": "In our tests of HSE06 on 15 magnetic insulators, beside four in which it gave no value or didn't finish, the electronic permittivity was typically 6% from the measured one, and no crystal's mean error was much over 10%, except in two compounds of Eu, whose values were 20 and 51% too high, but no tested crystal was molecular or hydrogen-bonded."}, "notes": ["The indices and the reflectance, at normal incidence, hold well below the gap and above the vibrations, and the polarisability is by Clausius and Mossotti's relation. A single permittivity is a mean over directions, and the single index and the reflectance follow from the mean electronic permittivity. The principal indices are listed lowest first, and the birefringence is their spread.", "Tensors have x along a and y in the plane of a and b, and a Born tensor is that of the atom at its site's listed position, with a row for each direction of the field. An element's sites are numbered in the structure's order.", "The structure's stability wasn't tested in HSE06.", "The remaining notes are on the crystal's structure and ground state.", "Without a U, the gap in r²SCAN+rVV10 of a compound with moments on an open d shell can be several times too narrow.", "r²SCAN+rVV10 can choose the wrong magnetic order, or give one to a crystal that really has none."], "caution": "Some of these results are doubtful; see the notes after them.", "values": {"electronic_permittivity": 3.81, "refractive_index": 1.95, "principal_refractive_indices": [1.932, 1.962, 1.962], "birefringence": 0.029, "reflectance_below_the_gap": 0.104, "electronic_polarisability_Å3_per_formula_unit": 71.8, "electronic_permittivity_tensor": [[3.85, 0, 0], [0, 3.85, 0], [0, 0, 3.73]], "born_charges_e": [{"site": "N1", "mean": -0.52, "tensor": [[-0.52, 0.02, 0], [-0.02, -0.52, 0], [0, 0, -0.52]]}, {"site": "N2", "mean": -0.5, "tensor": [[-0.5, 0.02, 0], [-0.02, -0.5, 0], [0, 0, -0.49]]}, {"site": "H1", "mean": 0.09, "tensor": [[0.07, -0.01, -0.03], [0.03, 0.1, -0.05], [0.02, -0.01, 0.09]]}, {"site": "H2", "mean": 0.09, "tensor": [[0.03, 0.01, 0.06], [-0.01, 0.11, 0.05], [0.02, 0.01, 0.12]]}, {"site": "H3", "mean": 0.12, "tensor": [[0.19, 0.09, -0.01], [0.03, 0.05, 0.06], [0.06, 0.03, 0.11]]}, {"site": "H4", "mean": 0.09, "tensor": [[0.09, 0.01, -0.1], [0.06, 0.06, -0.05], [-0.01, -0.11, 0.12]]}, {"site": "H5", "mean": 0.09, "tensor": [[0.21, 0.01, 0.03], [-0.03, 0.01, 0.01], [0.05, -0.04, 0.07]]}, {"site": "H6", "mean": 0.08, "tensor": [[0.08, -0.01, 0], [0, 0.14, -0.01], [0.06, -0.03, 0.03]]}, {"site": "Fe", "mean": 1.8, "tensor": [[1.94, 0.66, 0], [-0.66, 1.94, 0], [0, 0, 1.51]]}, {"site": "Ge", "mean": 2.55, "tensor": [[2.32, -0.19, 0.02], [0.5, 2.81, -0.37], [-0.28, -0.3, 2.54]]}, {"site": "C1", "mean": 0.15, "tensor": [[-0.07, -0.07, -0.06], [-0.02, 0.38, 0.28], [-0.11, 0.25, 0.15]]}, {"site": "C2", "mean": 0.22, "tensor": [[0.13, 0.07, 0.09], [0.11, 0.3, 0.2], [0.08, 0.19, 0.22]]}, {"site": "S1", "mean": -1.42, "tensor": [[-0.9, -0.29, 0], [-0.62, -2.06, 0], [0, 0, -1.29]]}, {"site": "S2", "mean": -1.4, "tensor": [[-1.38, 0.05, -0.58], [-0.17, -1.31, -0.24], [-0.65, -0.17, -1.52]]}, {"site": "S3", "mean": -1.57, "tensor": [[-1.91, 0.11, 0.68], [0.08, -1.38, 0.03], [0.69, 0.06, -1.41]]}]}, "structure": {"cell": {"a": 9.368, "c": 14.181}, "sites": [["N", "2a", 0, 0, 0], ["N", "2c", 0, 0.5, 0.25], ["H", "8g", -0.0265, 0.151, 0.1058], ["H", "8g", 0.0702, 0.8539, 0.8966], ["H", "8g", 0.0628, 0.6414, 0.1445], ["H", "8g", 0.1014, 0.6244, 0.3536], ["H", "8g", 0.0501, 0.283, 0.2343], ["H", "8g", 0.2003, 0.9001, 0.9838], ["Fe", "2b", 0, 0, 0.5], ["Ge", "8g", 0.0684, 0.6797, 0.6603], ["C", "8g", 0.0306, 0.3748, 0.1889], ["C", "8g", 0.06, 0.1146, 0.0609], ["S", "4f", 0, 0.5, 0.5653], ["S", "8g", 0.1152, 0.2461, 0.7479], ["S", "8g", 0.146, 0.1592, 0.421]], "relaxed_in": "r²SCAN+rVV10", "starting_structure": "a calculated one from the Materials Project"}, "ground_state": {"method": "r²SCAN+rVV10", "program": "dft", "energy_above_hull_meV_per_atom": 60, "magnetic_order": "antiferromagnetic"}, "notes_on_the_results": {"notes": ["Where the gap without exact exchange is narrow or closed, as it is here, HSE06's electronic permittivity can be far off.", "The remaining notes are on the crystal's structure and ground state.", "The spins lie 9.4 Å or more apart and hardly couple, so they would be paramagnetic at all but the lowest temperatures."]}, "run_times": {"this_property": ["HSE06 single point (98 atoms, 8 k-points, spin-polarised): 7.7 min on 16 vCPUs (Intel Xeon).", "HSE06 DFPT permittivity and Born charges with their ground state (98 atoms, 8 k-points, further k-points of its own for the field's response, spin-polarised): 37 min on 32 vCPUs (Intel Xeon).", "Together these used 22 vCPU-hours."]}}